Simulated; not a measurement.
{"material": "amorphous SiO₂/largely crystalline HfO₂ with an oxide layer of 75% B and 25% Ba", "family": "dipole layers between amorphous silica and largely crystalline hafnia", "design": {"dopant": "B", "codopant": "Ba", "share": 25}, "added_cations_1e14_per_cm2": {"B": 5.44, "Ba": 1.81}, "method": "Learned potentials made this structure. NEP89 quenched the two films, and PET-MAD relaxed them, and then, with every mass set to 25 u, melted the middle of the stack at 5000 K, held it at 3200 K for 4.5 ps, cooled it to 1400 K in 9 ps and then to 100 K, and relaxed it. r²SCAN at 500 eV (PAW, Γ point, dipole correction) then relaxed it for up to 12 steps, towards 0.12 eV/Å. Atoms tagged 0 stayed where the potentials put them, and those tagged 2 moved as one body. The undoped stacks' and crystalline oxides' values were calculated beforehand in the DFT code, with the same PAW files. A threshold shift is the vacuum step of a blank, which is the same stack with a layer of HfO₂, less this stack's.", "check_against_measurements": "This method missed its check: for six elements, differences between mean shifts were 0.32 V off, where 0.25 was allowed and predicting no change gives 0.44. That supports a large change's direction, and not its size. The other quantities are unchecked. No measured shift was compared for B. No measured shift was compared for Ba.", "limits": "There is no silicon channel, gate metal or fixed charge, and the layer was put at the interface by hand. The potentials have no explicit long-range electrostatics. PET-MAD's energies favour large dipoles more than r²SCAN's do, so it probably exaggerates differences between layers. The slab's free faces can set its gap. The melt's height is fixed by an assumed volume for each oxide, which the added thickness mostly repeats.", "note": "This is one small glass. Its step scatters from glass to glass by 0.6 to 1.2 V, depending on the layer, so only the mean of many is a prediction. A state's shares are as the DFT code divides it among the atoms, and another division would give other shares.", "zero_of_the_shifts": "The blank only adds HfO₂ to HfO₂, which should shift nothing, yet its vacuum step lies 0.26 ± 0.05 V from that of the stack with no layer, for an unknown cause. So the zero of these shifts is unsure by about that much, and those from the blank were mostly more negative than the measured ones.", "threshold_shift_of_all_cells_V": {"mean": -0.662, "standard_error": 0.083, "cells": 128, "mean_from_the_stack_with_no_layer": -0.397}, "r2SCAN": {"vacuum_step_hafnia_less_silica_eV": -0.253, "slab_gap_eV": 4.369, "highest_filled_state_shares": {"O": 0.96, "Si": 0.0, "Hf": 0.03, "Ba": 0.0, "B": 0.01}, "lowest_empty_state_shares": {"O": 0.66, "Si": 0.3, "Hf": 0.03, "Ba": 0.0, "B": 0.0}, "threshold_shift_V": -1.569, "largest_force_left_eV_per_angstrom": 0.073, "dopants": {"B": {"effective_coordination_number": 2.96, "oxygen_bond_angstrom": 1.369, "share_of_its_oxygens_on_Si": 0.2, "share_of_its_oxygens_on_Hf": 0.67}, "Ba": {"effective_coordination_number": 8.04, "oxygen_bond_angstrom": 2.858, "share_of_its_oxygens_on_Si": 0.39, "share_of_its_oxygens_on_Hf": 0.72}}, "Si_O_Si_bridges": 44, "oxygens_on_one_Si": 8, "O_O_bonds": 0}, "structure_from_the_learned_potentials": {"cell_angstrom": [10.5, 10.5, 29.0], "elements": "O O Si O O O O O O Si Si Si Si O O Si O Si O O O Si Si O O Si O O Si O O O O Si O Si Si O O Si O O O O O O O O Si O O O Si O O O O Si Si Si Si O Si Si O O O O O Si O O Hf O O Hf O Hf Hf O O O Hf Hf O O Hf O Hf O Hf O O O Hf O Hf O O O O O Hf O O O O O O O O O O O O O O O O Hf O O Hf Hf O O O Hf O O Hf Hf O O O Hf O O Hf Hf O Hf Hf Hf Ba B O Ba O B O B B O O B O O O O O B O", "tags": "1100100101001000111011101110101010011110011010010110010101100001001110102121212121212111222222121111122122221112111121111112112222112222122121221111111111111111111", "positions_angstrom": [[0.07, 2.547, 12.908], [4.37, 8.432, 9.953], [0.344, 5.976, 6.263], [9.718, 9.804, 5.451], [6.971, 1.24, 12.08], [4.152, 6.838, 7.95], [7.251, 0.693, 5.336], [9.078, 4.373, 11.682], [0.529, 8.757, 7.57], [6.003, 0.779, 10.891], [0.458, 9.596, 8.942], [3.5, 6.407, 6.522], [6.873, 7.272, 12.476], [6.832, 5.11, 6.813], [0.654, 3.058, 7.994], [5.507, 4.121, 6.681], [6.854, 10.402, 9.821], [9.469, 8.332, 11.26], [8.08, 5.363, 9.259], [6.113, 8.684, 7.955], [1.63, 0.59, 12.215], [4.307, 2.998, 9.418], [8.503, 5.606, 10.782], [4.323, 5.068, 6.066], [0.21, 8.875, 12.188], [1.592, 9.542, 11.648], [9.781, 4.576, 14.371], [5.189, 3.599, 8.189], [1.362, 2.023, 8.961], [5.562, 2.706, 5.809], [7.1, 6.127, 11.367], [8.28, 10.356, 7.539], [5.344, 2.033, 10.176], [6.818, 10.139, 8.222], [4.544, 0.043, 5.419], [1.365, 2.2, 11.965], [10.367, 4.031, 15.834], [4.806, 10.428, 11.562], [9.624, 9.178, 9.851], [5.759, 1.071, 5.972], [3.595, 9.379, 7.57], [5.427, 7.986, 12.304], [6.706, 6.505, 13.87], [9.48, 6.137, 7.192], [8.191, 0.424, 14.24], [8.721, 3.647, 7.543], [3.735, 7.748, 5.56], [1.661, 9.398, 10.032], [0.486, 8.895, 5.936], [0.91, 2.423, 10.456], [9.646, 6.763, 10.878], [1.92, 6.02, 6.74], [4.563, 8.34, 8.374], [7.996, 2.965, 13.661], [1.916, 9.595, 5.491], [2.988, 2.148, 8.878], [0.292, 7.362, 5.366], [4.384, 8.879, 11.491], [7.184, 1.557, 13.642], [8.717, 0.44, 6.067], [3.476, 9.358, 5.941], [0.119, 4.393, 5.784], [10.071, 3.192, 6.778], [9.361, 3.654, 13.108], [9.642, 1.796, 6.066], [0.574, 0.648, 8.566], [2.91, 8.77, 12.173], [3.849, 4.069, 10.559], [6.715, 9.598, 15.637], [8.234, 5.179, 7.68], [8.084, 8.386, 12.158], [5.866, 0.78, 7.569], [6.723, 5.908, 22.138], [1.116, 2.921, 18.322], [4.974, 7.022, 21.847], [6.248, 8.103, 17.134], [6.722, 4.535, 23.61], [5.095, 2.214, 19.419], [1.475, 3.245, 23.238], [6.564, 3.55, 19.611], [3.225, 4.536, 23.609], [10.195, 0.508, 19.996], [8.474, 8.495, 23.234], [4.824, 5.889, 14.506], [1.476, 9.75, 21.651], [1.817, 8.198, 17.551], [9.958, 1.769, 18.164], [3.164, 1.626, 16.143], [3.223, 5.908, 22.135], [3.223, 9.785, 23.61], [10.224, 0.662, 22.134], [10.224, 4.538, 23.611], [3.224, 2.095, 23.664], [6.724, 7.344, 23.663], [1.096, 9.572, 19.258], [1.475, 4.499, 21.654], [9.488, 6.396, 18.39], [0.127, 5.672, 19.826], [4.951, 9.752, 17.545], [9.682, 2.578, 16.23], [7.904, 5.406, 19.033], [8.472, 4.5, 21.655], [8.474, 3.244, 23.237], [5.767, 6.455, 16.252], [10.224, 2.096, 23.662], [3.223, 7.344, 23.66], [4.974, 1.773, 21.847], [10.224, 7.347, 23.662], [8.82, 3.18, 19.022], [9.911, 8.418, 19.163], [2.929, 8.642, 19.702], [8.472, 9.749, 21.65], [8.485, 0.404, 17.857], [0.829, 0.209, 17.697], [5.474, 1.961, 17.498], [4.946, 7.425, 18.587], [8.473, 7.024, 21.846], [3.562, 3.388, 18.92], [3.559, 7.349, 14.751], [4.869, 0.623, 16.023], [3.081, 5.795, 20.112], [6.511, 0.505, 20.006], [2.998, 3.494, 16.839], [6.723, 0.659, 22.137], [10.423, 7.57, 16.434], [3.718, 0.648, 19.896], [10.223, 9.788, 23.603], [1.475, 8.495, 23.234], [4.973, 9.746, 21.653], [1.475, 1.776, 21.847], [8.3, 9.904, 19.488], [1.715, 4.344, 19.534], [4.975, 4.497, 21.652], [6.725, 2.094, 23.663], [6.724, 9.786, 23.609], [4.974, 8.492, 23.236], [2.207, 5.321, 17.745], [8.474, 1.775, 21.846], [3.223, 0.659, 22.138], [3.111, 6.94, 18.55], [1.473, 7.024, 21.845], [4.866, 9.428, 19.568], [10.223, 5.91, 22.138], [4.975, 3.244, 23.236], [0.991, 0.766, 15.086], [9.189, 8.104, 16.158], [9.806, 5.078, 16.932], [6.997, 3.882, 16.486], [1.665, 8.636, 15.208], [1.17, 8.141, 16.367], [5.929, 1.687, 14.623], [7.915, 9.877, 15.072], [3.592, 4.037, 11.938], [9.061, 9.104, 15.269], [6.922, 8.576, 19.08], [7.816, 4.031, 19.378], [4.396, 4.33, 15.723], [4.168, 4.863, 12.822], [8.236, 7.561, 16.943], [2.648, 3.068, 12.38], [3.76, 9.746, 14.934], [3.083, 8.596, 14.935], [1.426, 3.752, 15.61]]}, "structure_after_r2SCAN": {"cell_angstrom": [10.5, 10.5, 29.0], "elements": "O O Si O O O O O O Si Si Si Si O O Si O Si O O O Si Si O O Si O O Si O O O O Si O Si Si O O Si O O O O O O O O Si O O O Si O O O O Si Si Si Si O Si Si O O O O O Si O O Hf O O Hf O Hf Hf O O O Hf Hf O O Hf O Hf O Hf O O O Hf O Hf O O O O O Hf O O O O O O O O O O O O O O O O Hf O O Hf Hf O O O Hf O O Hf Hf O O O Hf O O Hf Hf O Hf Hf Hf Ba B O Ba O B O B B O O B O O O O O B O", "tags": "1100100101001000111011101110101010011110011010010110010101100001001110102121212121212111222222121111122122221112111121111112112222112222122121221111111111111111111", "positions_angstrom": [[0.156, 2.551, 12.877], [4.395, 8.451, 9.953], [0.344, 5.976, 6.263], [9.718, 9.804, 5.451], [7.079, 1.259, 12.036], [4.152, 6.838, 7.95], [7.251, 0.693, 5.336], [9.143, 4.414, 11.696], [0.529, 8.757, 7.57], [6.056, 0.792, 10.898], [0.458, 9.596, 8.942], [3.5, 6.407, 6.522], [6.931, 7.29, 12.442], [6.832, 5.11, 6.813], [0.654, 3.058, 7.994], [5.507, 4.121, 6.681], [6.872, 10.398, 9.814], [9.509, 8.346, 11.254], [8.127, 5.338, 9.26], [6.113, 8.684, 7.955], [1.696, 0.586, 12.155], [4.322, 2.986, 9.418], [8.551, 5.622, 10.776], [4.323, 5.068, 6.066], [0.262, 8.871, 12.166], [1.64, 9.532, 11.62], [9.954, 4.581, 14.354], [5.189, 3.599, 8.189], [1.381, 2.02, 8.946], [5.562, 2.706, 5.809], [7.141, 6.172, 11.306], [8.28, 10.356, 7.539], [5.363, 2.024, 10.172], [6.818, 10.139, 8.222], [4.544, 0.043, 5.419], [1.438, 2.2, 11.934], [10.628, 4.032, 15.781], [4.87, 10.437, 11.582], [9.631, 9.201, 9.849], [5.759, 1.071, 5.972], [3.595, 9.379, 7.57], [5.48, 7.989, 12.294], [6.836, 6.488, 13.814], [9.48, 6.137, 7.192], [8.399, 0.408, 14.148], [8.721, 3.647, 7.543], [3.735, 7.748, 5.56], [1.682, 9.377, 10.002], [0.486, 8.895, 5.936], [0.961, 2.445, 10.436], [9.688, 6.785, 10.847], [1.92, 6.02, 6.74], [4.563, 8.34, 8.374], [8.126, 2.968, 13.655], [1.916, 9.595, 5.491], [3.009, 2.134, 8.852], [0.292, 7.362, 5.366], [4.437, 8.892, 11.496], [7.358, 1.538, 13.6], [8.717, 0.44, 6.067], [3.476, 9.358, 5.941], [0.119, 4.393, 5.784], [10.071, 3.192, 6.778], [9.476, 3.676, 13.104], [9.642, 1.796, 6.066], [0.574, 0.648, 8.566], [2.956, 8.768, 12.156], [3.87, 4.069, 10.541], [6.981, 9.546, 15.561], [8.234, 5.179, 7.68], [8.13, 8.411, 12.143], [5.866, 0.78, 7.569], [7.084, 5.875, 22.051], [1.491, 2.922, 18.201], [5.335, 6.989, 21.76], [6.534, 8.038, 17.047], [7.083, 4.502, 23.523], [5.421, 2.203, 19.37], [1.837, 3.212, 23.151], [6.965, 3.478, 19.489], [3.586, 4.503, 23.522], [10.555, 0.496, 19.912], [8.836, 8.462, 23.147], [5.0, 5.828, 14.492], [1.838, 9.717, 21.564], [2.141, 8.168, 17.465], [10.313, 1.778, 18.128], [3.405, 1.574, 16.112], [3.584, 5.875, 22.048], [3.585, 9.752, 23.523], [10.585, 0.629, 22.047], [10.585, 4.505, 23.524], [3.585, 2.062, 23.578], [7.085, 7.312, 23.576], [1.451, 9.561, 19.165], [1.837, 4.466, 21.567], [9.808, 6.413, 18.334], [0.474, 5.692, 19.745], [5.198, 9.649, 17.449], [9.958, 2.582, 16.202], [8.26, 5.389, 19.018], [8.833, 4.467, 21.568], [8.836, 3.211, 23.15], [5.988, 6.368, 16.228], [10.585, 2.064, 23.575], [3.584, 7.311, 23.573], [5.335, 1.74, 21.76], [10.585, 7.315, 23.575], [9.278, 3.195, 19.079], [10.24, 8.429, 19.062], [3.282, 8.622, 19.602], [8.834, 9.716, 21.563], [8.832, 0.442, 17.79], [1.174, 0.204, 17.615], [5.769, 1.864, 17.463], [5.325, 7.364, 18.584], [8.835, 6.991, 21.759], [3.902, 3.379, 18.845], [3.792, 7.324, 14.804], [5.096, 0.573, 15.981], [3.42, 5.783, 20.019], [6.855, 0.471, 19.926], [3.235, 3.444, 16.788], [7.085, 0.626, 22.05], [10.705, 7.588, 16.38], [4.066, 0.621, 19.82], [10.584, 9.755, 23.516], [1.836, 8.462, 23.147], [5.335, 9.713, 21.566], [1.837, 1.743, 21.76], [8.645, 9.907, 19.4], [2.044, 4.359, 19.453], [5.336, 4.464, 21.565], [7.086, 2.062, 23.576], [7.086, 9.753, 23.522], [5.336, 8.459, 23.149], [2.541, 5.32, 17.66], [8.835, 1.743, 21.759], [3.585, 0.626, 22.051], [3.479, 6.926, 18.458], [1.835, 6.992, 21.758], [5.222, 9.394, 19.492], [10.584, 5.877, 22.051], [5.336, 3.211, 23.149], [1.233, 0.77, 15.028], [9.465, 8.089, 16.071], [10.138, 5.083, 16.902], [7.229, 3.87, 16.551], [1.916, 8.657, 15.139], [1.454, 8.144, 16.305], [6.102, 1.63, 14.57], [8.169, 9.856, 14.994], [3.656, 4.03, 11.93], [9.336, 9.122, 15.212], [7.282, 8.587, 18.93], [8.223, 4.011, 19.37], [4.662, 4.242, 15.664], [4.252, 4.853, 12.801], [8.508, 7.489, 16.808], [2.732, 3.042, 12.367], [4.019, 9.725, 14.819], [3.327, 8.59, 14.886], [1.683, 3.75, 15.517]]}, "run_times": ["melt and quench of 2 cells with the learned potential PET-MAD, 64 runs (163 atoms): 2,264 to 5,945 s each on 4 vCPUs (AMD EPYC, Intel Xeon).", "r²SCAN relaxation, 128 runs (163 atoms): 100 to 1,123 s each on 16 vCPUs (AMD EPYC, Intel Xeon).", "HSE06 single point, 4 runs (163 atoms): 363 to 443 s each on 16 vCPUs (AMD EPYC)."]}